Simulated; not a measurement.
{"formula": "Ca2LaZn4Si4", "space_group": "Immm", "property": "orbital make-up of the electronic states", "method": {"name": "r²SCAN, with Löwdin's projections of the states", "program": "our DFT code", "known_error": "In our tests on 61 crystals, our DFT code and VASP agreed within 0.05 eV on a centre and 1 point on a share nine times in ten, but another choice of orbitals often changes a share by 10 to 60% of itself, and typically moves a centre by 0.1 eV, or by 0.3 for an early metal's d and 0.7 for a metal's p."}, "notes": ["Our DFT code projects the states on free atoms' orbitals, made orthogonal by Löwdin's method, and our own script averages over energy, so counts and shares are approximate.", "A shell's centre is the mean energy of the middle 80% of its filled states, over all its element's atoms, and its marks are the means around their 10% and 90% points. Its count includes its share of the bonds, so a formally empty shell has one too.", "In our tests against measurement (in arXiv:1505.05245 and arXiv:2007.11150), r²SCAN put the d states of Zn and Cd 1.6 to 3.2 eV too high.", "Energies are from the Fermi level, and states are counted down to −12 eV, or −17 for La 5d, Zn 3d and Si 3p. A shell may have gaps between its marks, so its centre is a mean and needn't be a level. Weight in a distant band can pull a mark far out, and the centre too.", "Densities of states are of both spins, and are converged to about 5%, except beside narrow peaks and in dips. Those at the Fermi level are averaged over about 0.1 eV, so beside a steep edge they take in its tail.", "The rest of the states lies in shells that aren't named, such as most elements' outer s, or in no orbital, as between the atoms. Most metals' empty p shells aren't projected on, so their neighbours' counts and shares take in part of that weight.", "The empty d shell of Ca is projected on for the shares, and not for the counts.", "The d shells of Ca and La are wide enough to take in part of the neighbours' states, so their weight in the filled states and at the Fermi level can be too high.", "The f shell of La is empty in the free atom, so its count is mixed in from other states, and its weight in the filled states and at the Fermi level depends much on the projection."], "structure": {"cell": {"a": 4.168, "b": 4.25, "c": 24.757}, "sites": [["Ca", "4i", 0, 0, 0.1474], ["La", "2b", 0, 0.5, 0.5], ["Zn", "4i", 0, 0, 0.4036], ["Zn", "4j", 0.5, 0, 0.2503], ["Si", "4i", 0, 0, 0.3076], ["Si", "4j", 0.5, 0, 0.4521]], "relaxed_in": "r²SCAN", "starting_structure": "a calculated one from the Open Quantum Materials Database"}, "values": {"filled_shells": {"La 5d": {"electrons_per_atom": 2.5, "centre_eV": -2.34, "lower_mark_eV": -7.7, "upper_mark_eV": -0.3}, "La 4f": {"electrons_per_atom": 0.2, "centre_eV": -1.99, "lower_mark_eV": -6.0, "upper_mark_eV": -0.2}, "Zn 3d": {"electrons_per_atom": 9.9, "centre_eV": -7.82, "lower_mark_eV": -8.2, "upper_mark_eV": -7.5}, "Si 3p": {"electrons_per_atom": 3.8, "centre_eV": -2.9, "lower_mark_eV": -6.5, "upper_mark_eV": -1.0}}, "states_at_the_fermi_level_per_eV_per_atom": 0.38, "mean_states_per_eV_per_atom_in_ranges_from_the_fermi_level": {"−1.5 to 0 eV": 0.35, "−0.3 to 0 eV": 0.31, "0 to 0.3 eV": 0.34, "0 to 1.5 eV": 0.29}, "shares_at_the_fermi_level_percent": {"Si 3p": 24, "Ca 3d": 24, "La 5d": 23, "La 4f": 2, "Zn 3d": 1, "the rest": 26}, "states_at_the_fermi_level_per_eV_per_atom_of_its_element": {"Ca 3d": 0.5, "La 5d": 0.95, "La 4f": 0.079, "Zn 3d": 0.014, "Si 3p": 0.26}}, "ground_state": {"method": "r²SCAN", "program": "our DFT code", "energy_above_hull_meV_per_atom": 14, "magnetic_order": "none"}, "notes_on_the_results": {"notes": ["Within 1.5 eV of the Fermi level the density of states, per eV and atom and averaged over about 0.1 eV, is highest (0.68) at the upper end of that range. Within 1.5 eV of the Fermi level it is lowest (0.18) at +0.70 eV."]}, "run_times": {"this_property": ["Our DFT code, r²SCAN single point with density of states, 2 runs (11 atoms, 9×9×9 k-mesh, 16×16×16 k-mesh for the density of states): 56 s each on 16 vCPUs (AMD EPYC).", "Of these, the runs added for the analysis of the shells (methods run: r²SCAN) used 15 vCPU-minutes.", "Of these, the runs added for the analysis of the Fermi level (methods run: r²SCAN) used 15 vCPU-minutes.", "A calculation may also rest on runs that weren't added for it."]}}